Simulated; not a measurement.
{"material": "amorphous SiO₂/largely crystalline HfO₂ with an oxide layer of 50% B and 50% Sc", "family": "dipole layers between amorphous silica and largely crystalline hafnia", "design": {"dopant": "B", "codopant": "Sc", "share": 50}, "added_cations_1e14_per_cm2": {"B": 3.63, "Sc": 3.63}, "method": "Learned potentials made this structure. NEP89 quenched the two films, and PET-MAD relaxed them, and then, with every mass set to 25 u, melted the middle of the stack at 5000 K, held it at 3200 K for 4.5 ps, cooled it to 1400 K in 9 ps and then to 100 K, and relaxed it. r²SCAN at 500 eV (PAW, Γ point, dipole correction) then relaxed it for up to 12 steps, towards 0.12 eV/Å. Atoms tagged 0 stayed where the potentials put them, and those tagged 2 moved as one body. The undoped stacks' and crystalline oxides' values were calculated beforehand in the DFT code, with the same PAW files. A threshold shift is the vacuum step of a blank, which is the same stack with a layer of HfO₂, less this stack's.", "check_against_measurements": "This method missed its check: for six elements, differences between mean shifts were 0.32 V off, where 0.25 was allowed and predicting no change gives 0.44. That supports a large change's direction, and not its size. The other quantities are unchecked. No measured shift was compared for B. Measured with Sc alone, in other stacks: −0.05 V for a whole film of its oxide, with fixed charge taken out (Adachi et al., ECS Transactions 11(4), 157, 2007).", "limits": "There is no silicon channel, gate metal or fixed charge, and the layer was put at the interface by hand. The potentials have no explicit long-range electrostatics. PET-MAD's energies favour large dipoles more than r²SCAN's do, so it probably exaggerates differences between layers. The slab's free faces can set its gap. The melt's height is fixed by an assumed volume for each oxide, which the added thickness mostly repeats.", "note": "This is one small glass. Its step scatters from glass to glass by 0.6 to 1.2 V, depending on the layer, so only the mean of many is a prediction. A state's shares are as the DFT code divides it among the atoms, and another division would give other shares.", "zero_of_the_shifts": "The blank only adds HfO₂ to HfO₂, which should shift nothing, yet its vacuum step lies 0.26 ± 0.05 V from that of the stack with no layer, for an unknown cause. So the zero of these shifts is unsure by about that much, and those from the blank were mostly more negative than the measured ones. This layer's mean shift is negative from the blank and positive from the stack with no layer, so the calculation doesn't show which way it moves a threshold.", "threshold_shift_of_all_cells_V": {"mean": -0.208, "standard_error": 0.075, "cells": 126, "mean_from_the_stack_with_no_layer": 0.061}, "r2SCAN": {"vacuum_step_hafnia_less_silica_eV": -1.28, "slab_gap_eV": 3.972, "highest_filled_state_shares": {"O": 0.96, "Si": 0.0, "Hf": 0.04, "Sc": 0.0, "B": 0.0}, "lowest_empty_state_shares": {"O": 0.33, "Si": 0.01, "Hf": 0.23, "Sc": 0.39, "B": 0.05}, "threshold_shift_V": 0.135, "largest_force_left_eV_per_angstrom": 0.076, "dopants": {"B": {"effective_coordination_number": 2.92, "oxygen_bond_angstrom": 1.371, "share_of_its_oxygens_on_Si": 0.25, "share_of_its_oxygens_on_Hf": 0.83}, "Sc": {"effective_coordination_number": 4.96, "oxygen_bond_angstrom": 2.09, "share_of_its_oxygens_on_Si": 0.29, "share_of_its_oxygens_on_Hf": 0.86}}, "Si_O_Si_bridges": 41, "oxygens_on_one_Si": 14, "O_O_bonds": 0}, "structure_from_the_learned_potentials": {"cell_angstrom": [10.5, 10.5, 29.0], "elements": "O O O O O O O O O Si O O Si Si O Si Si Si O O O O O O O Si O O O O O Si O O O O O O O O O O Si Si Si O Si O O O Si O O O Si Si O O Si Si Si O Si O Si Si O O Si O Si Si O Hf O O Hf Hf Hf O O Hf Hf O O O O Hf O O O O Hf Hf Hf Hf Hf O O O O Hf Hf O O O Hf O Hf O O O Hf Hf O O Hf O O Hf O Hf O O O Hf Hf O O O O O O Hf O O O O O O O O O O O Sc O B O O Sc Sc O B O O O O O Sc B O O B", "tags": "01101110110101000101001000100111001000011100110111111101000100000100111121112212122111121122111111222112222212221121222222121221111122122212111111111111111111111111", "positions_angstrom": [[2.528, 2.356, 7.928], [9.489, 9.708, 15.98], [10.074, 2.822, 11.589], [9.384, 2.866, 5.655], [5.829, 1.976, 10.967], [1.054, 2.296, 17.841], [5.192, 0.412, 17.614], [5.701, 1.542, 8.314], [7.933, 2.626, 9.703], [1.547, 8.07, 9.965], [9.777, 0.232, 5.925], [10.44, 8.203, 10.186], [1.121, 2.605, 8.702], [5.251, 1.153, 16.083], [4.651, 5.591, 5.386], [5.046, 5.304, 8.54], [5.757, 1.38, 6.701], [8.129, 10.444, 12.362], [10.267, 6.33, 7.741], [9.255, 4.902, 10.059], [6.161, 8.542, 8.043], [0.676, 4.146, 8.546], [3.963, 9.918, 12.391], [8.3, 8.687, 6.374], [2.06, 7.514, 8.526], [2.782, 2.344, 6.31], [1.494, 0.726, 12.256], [6.246, 7.569, 5.6], [6.214, 5.723, 7.508], [8.577, 10.122, 10.821], [7.78, 1.49, 12.706], [9.047, 8.965, 9.778], [2.756, 3.814, 5.622], [6.211, 10.37, 6.226], [7.575, 3.852, 11.917], [10.495, 1.789, 7.861], [9.468, 9.701, 8.38], [2.093, 6.323, 6.216], [4.251, 1.66, 6.088], [2.266, 9.49, 10.331], [1.515, 2.141, 10.166], [5.538, 8.682, 10.769], [6.706, 8.83, 6.546], [8.045, 3.649, 6.242], [2.421, 9.951, 11.883], [4.096, 0.198, 15.402], [3.29, 5.213, 6.204], [5.307, 7.815, 13.471], [6.923, 5.862, 16.218], [5.199, 6.563, 9.56], [6.595, 2.567, 12.303], [5.568, 3.97, 9.301], [6.728, 9.753, 12.764], [2.0, 5.059, 17.974], [1.117, 7.121, 7.255], [8.762, 3.53, 10.837], [1.428, 1.684, 5.661], [7.371, 4.934, 5.414], [9.78, 4.975, 8.507], [1.166, 2.314, 11.733], [6.162, 5.963, 5.903], [6.855, 2.518, 6.265], [9.676, 9.382, 6.809], [8.59, 4.231, 7.682], [10.389, 1.69, 6.229], [6.195, 7.879, 9.528], [3.717, 4.89, 7.734], [0.492, 8.458, 6.564], [5.364, 8.984, 12.363], [7.84, 7.845, 9.76], [6.278, 2.522, 9.505], [3.307, 4.454, 18.699], [3.47, 9.124, 23.614], [5.232, 1.629, 19.486], [2.526, 1.92, 15.022], [8.965, 7.707, 15.009], [1.721, 2.724, 23.184], [1.722, 7.973, 23.182], [8.63, 1.368, 16.27], [6.973, 6.684, 23.551], [3.4, 2.878, 19.125], [3.47, 5.309, 22.084], [5.221, 7.972, 23.183], [1.026, 7.312, 15.032], [8.729, 0.395, 17.981], [2.17, 3.217, 12.59], [6.964, 5.873, 19.882], [10.475, 0.059, 22.083], [3.17, 7.806, 19.141], [2.808, 6.518, 13.231], [10.469, 3.874, 23.608], [5.22, 9.439, 21.794], [1.809, 1.238, 19.34], [3.673, 9.126, 17.822], [1.488, 6.664, 19.414], [10.338, 9.369, 18.476], [5.981, 4.24, 16.777], [8.45, 8.308, 18.539], [10.472, 6.685, 23.55], [3.472, 1.434, 23.556], [1.722, 4.188, 21.792], [7.039, 9.672, 18.213], [0.289, 9.095, 14.357], [8.724, 9.443, 21.79], [1.723, 1.462, 21.602], [8.724, 6.714, 21.596], [8.721, 2.722, 23.177], [10.472, 9.126, 23.608], [1.079, 3.03, 16.037], [6.968, 3.872, 23.604], [5.218, 1.46, 21.596], [6.972, 1.433, 23.547], [8.824, 6.553, 19.523], [2.883, 6.351, 15.184], [5.221, 6.711, 21.599], [10.184, 1.891, 15.27], [5.22, 2.723, 23.178], [8.721, 4.191, 21.789], [8.727, 1.463, 21.594], [10.471, 5.308, 22.082], [1.724, 6.71, 21.599], [6.972, 0.056, 22.082], [0.176, 0.243, 19.907], [3.471, 3.875, 23.61], [8.956, 5.435, 17.774], [6.97, 5.308, 22.082], [3.471, 0.057, 22.088], [10.453, 5.424, 19.984], [7.18, 8.866, 16.149], [1.814, 10.081, 17.983], [3.368, 5.422, 20.028], [3.587, 0.295, 19.795], [1.724, 9.437, 21.79], [8.723, 7.975, 23.179], [5.542, 8.372, 18.506], [3.471, 6.683, 23.554], [10.472, 1.433, 23.554], [5.219, 4.189, 21.788], [3.904, 7.844, 16.264], [6.972, 9.124, 23.607], [6.675, 0.22, 19.867], [9.373, 9.909, 13.252], [4.659, 5.36, 15.134], [6.123, 2.964, 18.426], [8.113, 3.362, 16.744], [5.83, 7.201, 15.298], [4.65, 5.13, 18.007], [2.779, 0.582, 15.106], [0.58, 7.501, 17.669], [5.448, 2.922, 13.352], [10.116, 6.548, 16.23], [3.645, 3.453, 13.997], [2.082, 6.966, 11.043], [9.005, 4.401, 16.891], [10.078, 4.51, 16.01], [2.193, 4.497, 15.202], [0.02, 8.04, 19.96], [1.695, 8.625, 12.707], [1.818, 10.149, 15.0], [5.119, 6.669, 19.517], [2.209, 7.292, 12.346], [4.832, 2.709, 15.99], [6.789, 1.006, 15.637], [8.457, 8.763, 15.707]]}, "structure_after_r2SCAN": {"cell_angstrom": [10.5, 10.5, 29.0], "elements": "O O O O O O O O O Si O O Si Si O Si Si Si O O O O O O O Si O O O O O Si O O O O O O O O O O Si Si Si O Si O O O Si O O O Si Si O O Si Si Si O Si O Si Si O O Si O Si Si O Hf O O Hf Hf Hf O O Hf Hf O O O O Hf O O O O Hf Hf Hf Hf Hf O O O O Hf Hf O O O Hf O Hf O O O Hf Hf O O Hf O O Hf O Hf O O O Hf Hf O O O O O O Hf O O O O O O O O O O O Sc O B O O Sc Sc O B O O O O O Sc B O O B", "tags": "01101110110101000101001000100111001000011100110111111101000100000100111121112212122111121122111111222112222212221121222222121221111122122212111111111111111111111111", "positions_angstrom": [[2.528, 2.356, 7.928], [8.89, 9.865, 15.798], [9.939, 2.803, 11.576], [9.384, 2.866, 5.655], [5.714, 2.015, 10.967], [0.428, 2.483, 17.609], [4.46, 0.646, 17.542], [5.701, 1.542, 8.314], [7.862, 2.62, 9.706], [1.467, 8.056, 9.969], [9.777, 0.232, 5.925], [10.345, 8.169, 10.175], [1.121, 2.605, 8.702], [4.642, 1.27, 16.0], [4.651, 5.591, 5.386], [5.046, 5.304, 8.54], [5.757, 1.38, 6.701], [7.907, 10.495, 12.249], [10.267, 6.33, 7.741], [9.218, 4.897, 10.05], [6.161, 8.542, 8.043], [0.676, 4.146, 8.546], [3.775, 9.96, 12.326], [8.3, 8.687, 6.374], [2.06, 7.514, 8.526], [2.782, 2.344, 6.31], [1.322, 0.753, 12.273], [6.246, 7.569, 5.6], [6.214, 5.723, 7.508], [8.399, 10.192, 10.711], [7.552, 1.512, 12.748], [8.974, 8.982, 9.766], [2.756, 3.814, 5.622], [6.211, 10.37, 6.226], [7.473, 3.88, 11.901], [10.495, 1.789, 7.861], [9.468, 9.701, 8.38], [2.093, 6.323, 6.216], [4.251, 1.66, 6.088], [2.087, 9.518, 10.332], [1.43, 2.101, 10.163], [5.383, 8.764, 10.653], [6.706, 8.83, 6.546], [8.045, 3.649, 6.242], [2.217, 9.968, 11.886], [3.563, 0.237, 15.315], [3.29, 5.213, 6.204], [5.036, 7.825, 13.29], [6.479, 5.983, 16.016], [5.183, 6.558, 9.563], [6.422, 2.654, 12.312], [5.55, 3.978, 9.299], [6.531, 9.771, 12.675], [1.602, 5.526, 17.59], [1.117, 7.121, 7.255], [8.663, 3.546, 10.823], [1.428, 1.684, 5.661], [7.371, 4.934, 5.414], [9.78, 4.975, 8.507], [1.02, 2.31, 11.704], [6.162, 5.963, 5.903], [6.855, 2.518, 6.265], [9.676, 9.382, 6.809], [8.59, 4.231, 7.682], [10.389, 1.69, 6.229], [6.139, 7.895, 9.522], [3.717, 4.89, 7.734], [0.492, 8.458, 6.564], [5.162, 9.029, 12.242], [7.773, 7.853, 9.799], [6.219, 2.522, 9.512], [2.755, 4.778, 18.486], [2.826, 9.428, 23.456], [4.585, 1.888, 19.352], [1.999, 1.921, 14.87], [8.459, 7.859, 14.822], [1.077, 3.027, 23.026], [1.078, 8.276, 23.023], [8.081, 1.461, 16.025], [6.329, 6.987, 23.392], [2.754, 3.198, 18.884], [2.826, 5.612, 21.925], [4.577, 8.275, 23.024], [0.456, 7.235, 15.039], [8.14, 0.608, 17.801], [2.009, 3.272, 12.498], [6.336, 6.157, 19.741], [9.831, 0.362, 21.925], [2.547, 8.076, 18.966], [2.423, 6.573, 13.422], [9.825, 4.178, 23.449], [4.576, 9.742, 21.636], [1.156, 1.499, 19.183], [3.051, 9.334, 17.594], [0.847, 6.985, 19.282], [9.679, 9.633, 18.358], [5.46, 4.412, 16.629], [7.759, 8.586, 18.517], [9.828, 6.988, 23.392], [2.828, 1.738, 23.398], [1.078, 4.491, 21.634], [6.41, 9.951, 18.028], [-0.141, 9.058, 14.317], [8.079, 9.746, 21.632], [1.079, 1.765, 21.444], [8.08, 7.017, 21.438], [8.077, 3.025, 23.018], [9.828, 9.43, 23.45], [0.502, 3.049, 15.76], [6.324, 4.176, 23.445], [4.574, 1.763, 21.438], [6.328, 1.736, 23.389], [8.198, 6.781, 19.353], [2.263, 6.302, 15.41], [4.577, 7.014, 21.44], [9.6, 1.966, 14.967], [4.575, 3.026, 23.019], [8.076, 4.495, 21.631], [8.083, 1.766, 21.436], [9.827, 5.611, 21.924], [1.08, 7.013, 21.44], [6.327, 0.36, 21.923], [-0.49, 0.552, 19.754], [2.827, 4.179, 23.451], [8.314, 5.461, 17.708], [6.326, 5.612, 21.923], [2.827, 0.361, 21.929], [9.87, 5.696, 19.82], [6.628, 8.908, 16.006], [1.172, 10.281, 17.896], [2.689, 5.696, 19.842], [2.917, 0.623, 19.711], [1.08, 9.74, 21.632], [8.078, 8.278, 23.02], [4.908, 8.647, 18.324], [2.827, 6.986, 23.395], [9.828, 1.737, 23.395], [4.575, 4.493, 21.629], [3.345, 7.934, 16.167], [6.328, 9.428, 23.449], [6.041, 0.484, 19.694], [9.17, 9.931, 13.074], [4.137, 5.41, 15.165], [5.517, 3.182, 18.289], [7.538, 3.418, 16.582], [5.274, 7.285, 15.166], [4.174, 5.39, 17.909], [2.231, 0.608, 15.044], [-0.285, 7.653, 17.578], [5.27, 3.083, 13.333], [9.369, 6.602, 16.12], [3.342, 3.586, 13.953], [2.0, 7.025, 11.126], [8.441, 4.431, 16.824], [9.536, 4.566, 15.972], [1.729, 4.436, 15.037], [-0.564, 8.353, 19.861], [1.464, 8.69, 12.757], [1.29, 10.145, 15.118], [4.498, 6.968, 19.362], [1.987, 7.347, 12.452], [4.299, 2.828, 15.833], [6.185, 0.985, 15.676], [7.892, 8.89, 15.53]]}, "run_times": ["melt and quench of 2 cells with the learned potential PET-MAD, 64 runs (164 atoms): 2,344 to 6,112 s each on 4 vCPUs (AMD EPYC, Intel Xeon).", "r²SCAN relaxation, 128 runs (164 atoms): 100 to 1,274 s each on 16 vCPUs (AMD EPYC, Intel Xeon).", "HSE06 single point, 4 runs (164 atoms): 484 to 896 s each on 16 vCPUs (AMD EPYC, Intel Xeon)."]}